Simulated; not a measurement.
{"formula": "Fe2VSn", "space_group": "Fm-3m", "property": "relaxed structure and ground state", "method": {"name": "LDA", "program": "dft", "in_general": "The crystal is relaxed with density functional theory in a plane-wave PAW code, using LDA, the local density approximation, with spin. DFT starts from a learned potential's guess (PET-MAD or PET-OMat) where that lies near the starting structure, and from the starting structure too where the guess goes far. A few collinear magnetic orders are tried wherever a moment survives, and the relaxation keeps the starting symmetry unless such an order lowers it. All this is at 0 K, for perfectly ordered crystals, without zero-point energy, spin–orbit coupling, a Hubbard U or long-range dispersion forces.", "caveats": ["Its PAW files were made for PBE, and in tests two programs' LDA formation energies typically differed by 0.01 eV per atom, and by 0.02 in oxides."]}, "structure": {"cell": {"a": 5.855}, "sites": [["Fe", "8c", 0.25, 0.25, 0.25], ["V", "4a", 0, 0, 0], ["Sn", "4b", 0.5, 0.5, 0.5]], "relaxed_in": "LDA", "starting_structure": "a measured one from the Crystallography Open Database", "before_relaxation": {"space_group": "Fm-3m", "cell": {"a": 5.959}, "sites": [["Fe", "8c", 0.25, 0.25, 0.25], ["V", "4a", 0, 0, 0], ["Sn", "4b", 0.5, 0.5, 0.5]]}}, "values": {"volume_Å3_per_atom": 12.55, "density_g_per_cm3": 9.31, "formation_energy_eV_per_atom": -0.042, "band_gap_eV": 0.0, "magnetic_order": "antiferromagnetic", "net_spin_moment_μB_per_formula_unit": 0.0, "largest_atomic_spin_moment_μB": 0.95}, "measured": ["Measured at an unlisted temperature: a = 5.959 Å (Buschow et al., Journal of Magnetism and Magnetic Materials 38, 1, 1983; COD 1523356). The relaxed volume is 5.1% smaller."], "notes_on_the_results": {"notes": ["Relaxed Fe₂VSn: space group Fm-3m, 4 atoms in the primitive cell, 12.55 Å³ per atom, 9.31 g/cm³", "Neighbours: Fe has 4 Sn at 2.54 Å, 4 V at 2.54 Å and 6 Fe at 2.93 Å. V has 8 Fe at 2.54 Å and 6 Sn at 2.93 Å. Sn has 8 Fe at 2.54 Å and 6 V at 2.93 Å.", "Formation energy: −0.042 eV per atom, from hcp Fe (space group P6_3/mmc; LDA puts this form 160 meV per atom lower than bcc Fe), bcc V (space group Im-3m) and white Sn (space group I4_1/amd; LDA puts this form 18 meV per atom lower than grey Sn).", "Magnetism: antiferromagnetic, with no net moment. Spins are opposed in 1/3 of the Fe–Fe pairs at 2.93 Å and in 2/3 at 4.14 Å. The spins form alternating (100) layers, 2.9 Å apart. The moments within atomic spheres, whose radii are about 0.4 of each atom's shortest bond and so grow with it, are Fe ±0.95 μB.", "This is the lowest state found from 12 collinear starts. On the structure relaxed from parallel spins, rougher runs with fewer k-points give the states these energies in meV per Fe, by the share of Fe–Fe pairs that are opposed: this order (1/3 at 2.92 Å), −15.0; parallel (0.5 μB on Fe), 0; 2/3 at 2.92 Å (0.5 μB on Fe), +11.4; half at 2.92 Å (0.4 μB on Fe), +21. With each relaxed and with the full k-points, this state lies 27 meV per Fe below parallel spins. The list leaves out the state without moments, which lies at +25.", "This order strains the crystal by up to 2.4%, which is averaged out in the structure above.", "Band gap (LDA): none, so it is a metal. The density of states at the Fermi level, averaged over about 0.1 eV, is 0.65 per eV per atom."]}, "run_times": {"this_calculation": ["LDA single point, 11 runs: from 3 s (4 atoms, 6×6×6 k-mesh, spin-polarised) to 21 s (8 atoms, 864 k-points, spin-polarised) on 4 vCPUs, summing to 98 s.", "LDA relaxation, 6 runs (spin-polarised): from 9 s (4 atoms, 9×9×9 k-mesh, 4 steps) to 23 s (8 atoms, 360 k-points, 6 steps) on 4 vCPUs, summing to 89 s.", "LDA single point, 8 runs (spin-polarised, light settings): from 6 s (4 atoms, 9×9×9 k-mesh) to 21 s (4 atoms, 8×8×8 k-mesh) on 4 vCPUs, summing to 85 s.", "LDA single point with band energies (8 atoms, 864 k-points, bands at 207 k-points, spin-polarised): 8 s on 16 vCPUs (AMD EPYC).", "Together these used 20 vCPU-minutes."]}}